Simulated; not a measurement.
{"formula": "Ba3Mn2MoO9", "space_group": "P-3m1", "property": "band gap", "method": {"name": "HSE06, without phonons or spin–orbit coupling", "program": "dft", "known_error": "In our tests HSE06 and r²SCAN disagreed on which magnets are half-metals, as on Co₂MnSi and Co₂FeSi, and we have no test of one spin's gap against measurement."}, "notes": ["Those differ slightly, which adds to the error of any difference between the runs, and can by itself fail a check.", "HSE06 exaggerates a metal's splitting of the spins, and can make a half-metal of one that really has no such gap, or no moments.", "The calculation keeps the crystal's symmetry, so it could miss a gap that needs orbitals or charges to order, or atoms to pair.", "The remaining notes are on the crystal's structure and ground state.", "r²SCAN+U can choose the wrong magnetic order, or give one to a crystal that really has none."], "caution": "The crystal's structure or ground state is in some doubt; see the notes after the results.", "values": {"band_gap_eV": 0.0, "gap_of_one_spin_eV": 3.33, "sizes_of_the_largest_moments_within_atomic_spheres_μB": {"Mn": 3.56}}, "structure": {"cell": {"a": 5.696, "c": 7.006}, "sites": [["Ba", "1a", 0, 0, 0], ["Ba", "2d", "1/3", "2/3", 0.3255], ["Mn", "2d", "1/3", "2/3", 0.8449], ["Mo", "1b", 0, 0, 0.5], ["O", "3e", 0.5, 0, 0], ["O", "6i", 0.1599, 0.8401, 0.6581]], "relaxed_in": "r²SCAN+U (U = 1.7 eV on Mn and 2.7 eV on Mo)", "starting_structure": "a calculated one from the Alexandria database"}, "ground_state": {"method": "r²SCAN+U", "program": "dft", "energy_above_hull_meV_per_atom": 8, "band_gap_eV": 0.0, "magnetic_order": "ferromagnetic", "kind_of_order_is_decided_in_this_method": false}, "notes_on_the_results": {"notes": ["The valence and conduction bands overlap, by at least 0.43 eV.", "It is a half-metal in HSE06: the minority spin has a gap of 3.33 eV, with the Fermi level about 2.0 eV above the gap's lower edge.", "In r²SCAN+U it is a half-metal too.", "The remaining notes are on the crystal's structure and ground state.", "The Mn ions lie on a symmetry axis and, by a rough count from the net moment, may have their d level partly filled, and no run started from a Jahn–Teller distortion that alternates from ion to ion. So r²SCAN+U could have missed a gap that needs such a distortion, or an order of the orbitals or charges.", "The crystal comes out as a metal with its U, which suits insulators: a U favours moments, and an order of charges or orbitals that would open a gap can be missed."]}, "run_times": {"this_property": ["HSE06 single point with band energies (15 atoms, 100 k-points, bands at 8 k-points, spin-polarised): 81 s on 16 vCPUs (AMD EPYC).", "PBEsol+U single point, 6 runs (15 atoms, 18 k-points, spin-polarised): 8 to 15 s each on 4 vCPUs (AMD EPYC), summing to 73 s.", "PBEsol+U search for the lowest filling of the orbitals (15 atoms, 18 k-points, spin-polarised, light settings): 26 s on 4 vCPUs (AMD EPYC).", "HSE06 single point with band energies (15 atoms, 100 k-points, bands at 8 k-points, spin-polarised): 6.9 min on 16 vCPUs (AMD EPYC).", "Together these used 2.3 vCPU-hours."]}}